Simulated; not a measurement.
{"film": "amorphous InGaZnO₄ of low density (5.24 g/cm³)", "defect": "one F in place of an O", "series": "F atoms in place of O in amorphous InGaZnO₄ of low density (5.24 g/cm³), from site to site", "method": "Plane-wave PAW DFT in our DFT code, at the one k-point (¼, ¼, ¼) and at the film's own fixed lattice. r²SCAN found the structures, with the middle of a smooth cutoff at 330 eV in the searches and then at 540 eV. HSE06, DD-PBE0 and HISS are single points at those structures, at 510 eV. DD-PBE0 has 1/ε∞ = 0.307 of exact exchange, by the film's calculated ε∞, and HISS is a double range-separated hybrid. An even number of electrons was relaxed without spin, and then tested for a lower magnetic state in r²SCAN, but not in the hybrids. \"HSE06, relaxed\" is no single point, but has each structure converged again in HSE06. At each charge DFT relaxed starting structures about the site. Where a first round of those gave a form of the wanted sort, with an even number of electrons, a learned potential proposed more. The lowest form of that sort was taken, which needn't be the lowest in the cell. Where hops were searched, it then settled, step by step, into any lower minimum that it reaches with its charge kept, either over less than 0.2 eV or, if that minimum is no hop away, by a way no higher than its lowest hop. The film wasn't annealed about it. At +1 it's the ion F⁻ at the chosen O's site, or within 2.5 Å of it. At −1, r²SCAN searched for a form that traps two further electrons on metals, of which one lies within 4.2 Å of that site or of the ion. Where there is none, or the level (+1/−1) lies over the conduction edge, it's a shallow donor as far as this search shows, and any such trap is at most metastable. Its starts had the ion at or beside its site, so that form and level are for an ion that has had no time to diffuse away. Parting into a neutral vacancy and a distant ion is often lower, and is estimated apart, where both were calculated. That adds the vacancy's formation energy to that of the added ion that is its cell's lowest in r²SCAN, with no interaction or barrier. Charge 0 wasn't searched, since all three traps of one electron that we tested gave it to the band in a larger cell. A formation energy has the Fermi level at the same method's conduction edge, counts F from ½F₂ and O from ½O₂ at rest, and has Kumagai and Oba's correction for a charge's images. A level (q/q′) is the Fermi level at which those charges' lowest forms tie. Unless they say otherwise, levels are counted from the same method's conduction edge in the perfect cell, with its atoms at rest, so a positive one is in the band. The valence edge is that cell's highest filled level, and a level under it means that the holes would rather be in the band. Two charges' forms may lie at different places, and what is calculated from both then includes the energy of that move. The edges are from a 2×2×2 mesh through Γ. Electrons that spread over more than a quarter of the atoms are the band's, and give no value. Atoms' charges and spins, lengths and harmonic wavenumbers are r²SCAN's, the last with all but the defect's own atoms held. A free energy adds the ideal gases, those atoms' modes and an O₂'s spin states, less the chosen O's three modes for each O of the film that those atoms include or replace, and no other change in the film's vibrations or edges. To see whether the glass itself had relaxed, each of r²SCAN's forms was undone and relaxed, which can miss a gain. A form one hop away wasn't, and may include one. It's the end of a hop that was recorded, and others may end lower. In, Ga and Zn count as bonded to O, F or N within 2.65, 2.35 and 2.5 Å, and to Cl within 0.35 more. Two anions are bonded within 2.1 Å, or 2.3 with Cl. A metal's count of O leaves out an added O₂. Its bond to O is broken or made if it passes that length by 0.15 Å on both sides. Coordinates are in Å from the middle of the defect's anions, or from the O that has most of a lone hole, as are a form's distances to the chosen site and to other forms. The film's change leaves out any atom that is added or taken out, with its bonds.", "film's_making": "The film is modelled by 8 cubic, periodic and stoichiometric cells of 168 atoms, with no surface and no hydrogen of their own. A learned potential cooled each from a melt, at 10 K/ps from 1,900 to 700 K, in a swollen box that it then released, which left it less dense, with wider voids. r²SCAN relaxed the cells to zero pressure, though a cube keeps a shear stress of about 1 GPa, and aged them: it put a vacancy (neutral, and +2) or a proton at each O, or a hydride beside each metal atom, relaxed, undid that and relaxed again, and kept any form that was over 0.04 eV lower with no O–O or metal–metal bond. A wider search can still find lower ones. A sputtered or ALD film isn't made so, and its structure may differ.", "known_errors": "At 30 sites of ten such defects in three compositions, r²SCAN's search was repeated with up to twice the starts and other random shakes. Of their 55 forms, 51 kept their energy within 0.05 eV. The other four differed by 0.3 to 0.5 eV (20 to 35% of r²SCAN's mean gap), two each way, so a search can miss a lower form. The two that fell were among the five traps beside F or Cl, so the level (+1/−1) may well be too high, there by 0.15 eV. In cells four times as large, relaxed again in r²SCAN at the lower cutoff and with no new search, 55 formation energies moved by 0.13 eV, and 39 levels by 0.12 (root mean squares; both about 9% of that gap). Those of charged added O, of two holes and of two trapped electrons moved by up to 0.5. At the same structures, 16 r²SCAN levels differed in VASP by 0.04 eV, and 47 formation energies by 0.08 (root mean squares; 3 and 6% of that gap). From each method's conduction edge, 27 two-electron levels of added O, and of N, F or Cl in an O's place, lay on average 0.60 eV higher in r²SCAN than in the RPA with G₀W₀'s edge, and 0.42 higher in HSE06 (20 and 14% of G₀W₀'s gap). DD-PBE0's and HISS's differed from the RPA's by 2 and 4% of it (root mean squares).", "lab_check": "No energy or level of this defect in an amorphous film was compared with a measurement, so those and their trends with composition are unchecked. In crystals, the enthalpies of making ZnF₂ and GaF₃ from their metals' oxides and F₂, with O₂ given off, were compared with measured ones, at 298 K and with r²SCAN's harmonic modes. HSE06's were 2.5% off (0.05 eV for each F; a root mean square), within our bar of 0.2 eV, r²SCAN's and DD-PBE0's 3%, and HISS's 6%. In crystalline In₂O₃ and ZnO, r²SCAN's search found no form that traps further electrons. That agrees with measured films of In₂O₃ and (Mg,Zn)O, in which F is a shallow donor, though most of their F gives no carrier. HSE06's gap of amorphous InGaZnO₄ is 21% under measured ones, and DD-PBE0's and HISS's are 8 to 9% over.", "cell": {"atoms": "In24 Ga24 Zn24 O96", "side_Å": 13.43, "film's_density_g/cm³": 5.24}, "site": "cell 1, site 167 (InGaZn), an O that was chosen at random, apart from its cell's others", "that_O_in_the_perfect_film": {"its_metals_(and_how_many_O_each_has)": "Ga at 1.91 Å (4 O), Zn at 1.95 Å (4 O), In at 2.17 Å (5 O)", "Bader_charge_e": -1.29, "electron's_potential_energy_over_the_mean_at_O_eV": -0.35, "atoms_within_3.5_Å_of_it_xyz": "O 0.00 0.00 0.00; Ga -0.48 1.74 0.61; Zn 1.41 -0.74 1.14; In -1.55 -1.00 -1.14; O -1.27 2.18 -1.01; Zn -1.57 -0.66 2.18; O -1.67 1.29 1.91; O 1.66 0.91 2.28; O -2.31 -1.92 0.73; In 0.11 1.79 -2.56; O -0.95 -0.09 -2.98; O 0.14 -1.28 2.87; O 2.68 -2.06 0.63; O 0.44 3.31 1.04"}, "cell's_gap_eV": {"r²SCAN": 1.5, "HSE06": 2.66, "DD-PBE0": 3.92, "HISS": 3.55, "HSE06, relaxed": 2.73}, "calculated_static_permittivity_in_the_correction": 10.0, "charges": [{"charge": "+1", "starting_structures": "36", "it_is": "a fluoride ion", "its_anions": [{"atom": "F", "its_metals_(and_how_many_O_each_has)": "Zn at 2.03 Å (3 O), In at 2.15 Å (4 O)", "Bader_charge_e": -0.79}], "from_the_chosen_site_Å": 0.43, "film's_change": {"furthest_move": "Ga by 1.02 Å", "move_over_0.5_Å": "1 Ga", "bonds_made": "1 Ga–O"}, "atoms_within_3.5_Å_xyz": "F 0.00 0.00 0.00; Zn 1.50 -0.31 1.33; In -1.70 -0.60 -1.18; Zn -1.55 -0.13 2.11; O -2.35 -1.43 0.72; O -1.32 2.39 -1.00; O 0.11 -0.79 2.89; O -1.00 0.32 -2.93; O -1.66 1.82 1.93; O 1.70 1.35 2.37; O 2.72 -1.59 0.66; O 1.29 -2.01 -2.26; Ga -1.06 3.04 0.70; In 0.12 2.20 -2.51; O -1.44 -2.62 -1.70", "its_own_atoms'_wavenumbers_cm⁻¹": [382, 186, 156], "formation_energy_eV": {"r²SCAN": -0.61, "HSE06": -0.45, "DD-PBE0": 0.02, "HISS": -0.15, "HSE06, relaxed": -0.42}, "of_which_the_images'_correction_in_r²SCAN_eV": 0.11, "to_add_for_a_free_energy_eV": {"against": "1 bar of F₂ and 0.2 bar of O₂", "400 °C": -0.14}}, {"charge": "−1", "starting_structures": "59, of which 9 shared their charge with a band, or had no bond to hold it", "it_is": "a fluoride ion, with two electrons trapped near it", "its_anions": [{"atom": "F", "its_metals_(and_how_many_O_each_has)": "Ga at 1.96 Å (4 O), Zn at 2.11 Å (2 O), In at 2.47 Å (5 O)", "Bader_charge_e": -0.8}], "trapped_electrons": {"of_the_highest_filled_level": "In with 4 O has 21% (and gains 0.68 e), Zn with 2 O has 21% (and gains 0.41 e)", "closest_of_those_metals": "In–Zn at 2.62 Å, against 3.74 in the perfect film"}, "from_the_chosen_site_Å": 1.54, "film's_change": {"furthest_move": "Zn by 1.52 Å", "move_over_0.5_Å": "1 Zn and 2 O", "bonds_broken": "1 In–O, 1 Ga–O and 2 Zn–O", "bonds_made": "1 Ga–O and 1 Zn–O"}, "atoms_within_3.5_Å_xyz": "F 0.00 0.00 0.00; Ga -1.27 0.90 1.20; Zn -0.20 -2.10 0.06; In -1.00 0.83 -2.09; O -2.28 1.20 -0.47; O 0.06 0.36 2.64; O 0.47 2.36 -1.54; Zn 2.06 1.39 -1.81; O 0.51 -0.26 -3.07; O -0.78 2.68 1.40; Zn 0.59 3.20 0.13; O 1.41 -3.00 0.68; In -2.71 -2.03 -0.72; O -2.70 0.23 2.16", "its_own_atoms'_wavenumbers_cm⁻¹": [335, 252, 238], "trapped_electrons'_Kohn–Sham_level_from_the_conduction_edge_eV": {"r²SCAN": -0.73, "HSE06": -1.37, "DD-PBE0": -2.44, "HISS": -1.86, "HSE06, relaxed": -1.43}, "formation_energy_eV": {"r²SCAN": -0.03, "HSE06": -0.28, "DD-PBE0": -0.79, "HISS": -0.52, "HSE06, relaxed": -0.31}, "of_which_the_images'_correction_in_r²SCAN_eV": 0.11, "to_add_for_a_free_energy_eV": {"against": "1 bar of F₂ and 0.2 bar of O₂", "100 °C": -0.06}}], "between_the_charges'_forms_in_r²SCAN_Å": {"+1 and −1": 1.8}, "levels_from_the_conduction_edge_eV": {"(+1/−1)": {"r²SCAN": 0.29, "HSE06": 0.09, "DD-PBE0": -0.4, "HISS": -0.19, "HSE06, relaxed": 0.06}}, "stablest_of_these_charges_at_the_conduction_edge,_before_any_hop": {"r²SCAN": "+1", "HSE06": "+1", "DD-PBE0": "−1", "HISS": "−1", "HSE06, relaxed": "+1"}, "those_methods_agree_on_it": false, "formation_energy_of_this_site's_bare_vacancy,_before_any_settling_elsewhere,_by_charge_eV": {"+2": {"r²SCAN": 4.44, "HSE06": 4.71, "DD-PBE0": 5.79, "HISS": 5.7, "HSE06, relaxed": 4.76}, "0": {"r²SCAN": 3.91, "HSE06": 3.7, "DD-PBE0": 3.83, "HISS": 4.14, "HSE06, relaxed": 3.69}}, "energy_of_filling_it_from_½F₂,_with_electrons_at_the_conduction_edge_eV": {"from charge 0 to +1": {"r²SCAN": -4.52, "HSE06": -4.16, "DD-PBE0": -3.81, "HISS": -4.28, "HSE06, relaxed": -4.11}, "from charge +2 to +1": {"r²SCAN": -5.05, "HSE06": -5.16, "DD-PBE0": -5.77, "HISS": -5.84, "HSE06, relaxed": -5.18}}, "if_it_parts_into_that_vacancy_and_a_distant_ion": {"added_ions_compared_in_this_cell": 2, "its_sum_with_the_neutral_vacancy's_eV": {"r²SCAN": 0.35, "HSE06": 0.05, "DD-PBE0": -0.45, "HISS": -0.24}, "level_(+1/−1)_with_that_sum,_from_the_conduction_edge_eV": {"r²SCAN": 0.48, "HSE06": 0.25, "DD-PBE0": -0.24, "HISS": -0.05}}, "notes": ["In r²SCAN, HSE06 and relaxed HSE06 it's a shallow donor here, unless the ion can leave its site behind, and this form at −1 is at most metastable."], "note_on_the_runs": "A run of rough relaxations has up to four, with the time of all and the steps of the longest.", "run_times": ["rough r²SCAN relaxations of a search, in our DFT code, 42 runs (168 atoms): 84 to 7,464 s each on 4 vCPUs (AMD EPYC, Intel Xeon).", "relaxations with a learned potential, and not DFT, 2 runs (168 atoms): 5 to 6 s each on one shared H100.", "r²SCAN relaxation and single point, in our DFT code, 2 runs (168 atoms): 224 to 291 s each on 8 vCPUs (AMD EPYC, Intel Xeon).", "single points in HSE06, DD-PBE0, HISS, with the search for lower states, in our DFT code, 2 runs (168 atoms): 45 s each on one H100.", "HSE06 relaxation and single point, in our DFT code, 3 runs (168 atoms): 22 to 36 s each on one H100.", "r²SCAN force constants by finite differences, in our DFT code, 3 runs (168 atoms): 225 to 430 s each on 8 vCPUs (AMD EPYC, Intel Xeon).", "the molecule F₂ in each method, with its modes, in our DFT code (2 atoms): 117 s on 8 vCPUs (AMD EPYC).", "the molecule O₂ in each method, in our DFT code (2 atoms): 46 s on one H200.", "rough r²SCAN relaxations of a search, in our DFT code (168 atoms): 51 s on 8 vCPUs (AMD EPYC).", "r²SCAN relaxation and single point, in our DFT code (168 atoms): 16 s on one H200.", "single points in HSE06, DD-PBE0, HISS, with the search for lower states, in our DFT code (168 atoms): 54 s on one H200.", "single points in r²SCAN, HSE06, DD-PBE0, HISS, with the search for lower states, in our DFT code (168 atoms): 133 s on one H200.", "single points in HSE06, with the search for lower states, in our DFT code (168 atoms): 43 s on one H200."]}